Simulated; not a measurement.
{"material": "8 layers of WS₂, stacked as AbA BcB CaC AbA BcB CaC AbA BcB", "series": ["8 layers of WS₂: the stacking changes", "WS₂ in rhombohedral (ABC) stacking: the number of layers changes"], "method": "Plane-wave PAW DFT in VASP, with static nuclei and a dipole correction, for a free-standing stack. It's relaxed in r²SCAN+rVV10 at 380 eV and 12×12 k-points, and again in each of rev-vdW-DF2, optB86b-vdW and LDA, on that method's own lattice. The lattice is the lone layer's. HSE06-D3(BJ) gives single points on the r²SCAN+rVV10 structures, at 350 eV and 6×6 k-points. Levels are generalised Kohn–Sham ones, on the mesh and the lines of symmetry, or for HSE06 on its mesh and at the main method's edges and valleys. Spin–orbit coupling is left out unless it's named, and starts with spin were tried in r²SCAN+rVV10. Each layer's type of structure is assumed, and it may never have been made in that form. The stacking is chosen, and keeps its threefold symmetry. It needn't be the lowest. The FFT grids are set by hand, so that compared runs share them, and VASP warns wherever one is under its accurate size.", "definitions": "A stacking's letters are its planes' sites from the bottom, with capitals for the anions and a space between layers. Two layers are parallel if the sites run the same way from the first plane of each to its second. The binding energy is against the layers alone on the same lattice, per area of one interface, and a spacing is between the facing planes of atoms. The potential's step is the electrostatic potential in the vacuum above less that below, and so is positive where the dipole points up. An electron's vacuum level is that much higher below than above. The polarisation is the dipole per area, which is ε₀ times the step. The moved electrons are those that cross the middle of a gap as the layers are put together.", "known_errors": ["Against measurements, r²SCAN+rVV10's mean absolute error, as a share of their mean, is 16% for the steps of BN's and four dichalcogenides' parallel stacks of 2 to 6 layers (chiefly Wang et al., arXiv:2108.07659, and Cao et al., arXiv:2407.20303; 14 values, mostly too low; 18% in changes between like cases, with 13 of 16 the right way; mark met); 0.3% for hexagonal layers' lattice constants, against their bulk crystals' (11 values, mostly too high; 2.2% in changes between like cases, with 53 of 53 the right way; mark met); 1.6% for the distances between layers' middles, against their bulk crystals' (13 values, mostly too high; 3.4% in changes between like cases, with 67 of 67 the right way; mark met). The marks are our own, and were set beforehand.", "r²SCAN+rVV10's steps are 10% off measured ones in bilayers and 20% in thicker stacks, for BN and dichalcogenides. It puts MoS₂'s above those of WS₂, MoSe₂ and WSe₂, where the one study of all four puts it lowest.", "The LDA has no long-range dispersion. Its binding energies in an early sample of bilayers differ from r²SCAN+rVV10's by 34% (144 cases, mostly below, and 50% at worst).", "Band edges and gaps weren't checked against measurements. These methods' gaps, HSE06's included, are usually under a free layer's quasiparticle gap."], "layers": [{"layer": "WS₂", "structure": "trigonal prismatic (H)", "r²SCAN+rVV10": {"own_lattice_constant_A": 3.173, "strain_percent": 0.0, "size_of_its_own_step_V": 0.0}}], "each_layer_against_the_one_below": ["parallel", "parallel", "parallel", "parallel", "parallel", "parallel", "parallel"], "lattice_constant_A": {"r²SCAN+rVV10": 3.173, "rev-vdW-DF2": 3.17, "optB86b-vdW": 3.168, "LDA": 3.131}, "binding_energy_meV_per_A2": {"r²SCAN+rVV10": 22.47, "LDA": 12.1}, "spacings_from_the_bottom_A": {"r²SCAN+rVV10": [3.132, 3.123, 3.12, 3.12, 3.12, 3.122, 3.132], "rev-vdW-DF2": [3.051, 3.05, 3.05, 3.05, 3.05, 3.05, 3.051], "optB86b-vdW": [3.067, 3.064, 3.064, 3.064, 3.064, 3.065, 3.068], "LDA": [2.937, 2.939, 2.938, 2.937, 2.938, 2.939, 2.938]}, "potential's_step_mV": {"r²SCAN+rVV10": -383.3, "rev-vdW-DF2": -428.0, "optB86b-vdW": -403.9, "LDA": -555.6, "HSE06-D3(BJ)": -344.2}, "methods_agree_on_its_sign": "yes", "polarisation_pC_per_m": {"r²SCAN+rVV10": -3.394, "rev-vdW-DF2": -3.79, "optB86b-vdW": -3.576, "LDA": -4.919, "HSE06-D3(BJ)": -3.048}, "rise_of_the_mean_potential_at_the_atoms_from_each_layer_to_the_next_mV": {"r²SCAN+rVV10": [-46.4, -54.6, -55.1, -55.4, -55.3, -55.3, -60.6], "rev-vdW-DF2": [-52.3, -61.1, -61.2, -61.1, -61.2, -61.3, -68.9], "rev-vdW-DF2 with spin–orbit coupling": [-51.8, -60.7, -60.8, -60.8, -60.8, -60.9, -68.6], "optB86b-vdW": [-49.5, -57.6, -57.8, -57.9, -57.8, -57.9, -64.3], "LDA": [-66.6, -79.0, -79.2, -79.5, -79.4, -79.2, -91.1], "HSE06": [-41.8, -49.1, -49.6, -49.7, -49.7, -49.6, -54.3]}, "electrons_moved_up_across_each_gap_1e12_per_cm2": {"r²SCAN+rVV10": [1.62, 1.68, 1.75, 1.75, 1.69, 1.74, 1.79]}, "gap_eV": {"r²SCAN+rVV10": 1.037, "rev-vdW-DF2": 0.85, "rev-vdW-DF2 with spin–orbit coupling": 0.72, "optB86b-vdW": 0.894, "LDA": 0.651, "HSE06": 1.459}, "valence_and_conduction_edges_against_the_vacuum_above_eV": {"r²SCAN+rVV10": [-5.409, -4.372], "rev-vdW-DF2": [-5.453, -4.603], "rev-vdW-DF2 with spin–orbit coupling": [-5.447, -4.727], "optB86b-vdW": [-5.417, -4.523], "LDA": [-5.395, -4.744], "HSE06": [-5.604, -4.145]}, "their_places": {"r²SCAN+rVV10": ["Γ, with 0%, 0%, 0%, 2%, 12%, 31%, 40% and 14% on the layers from the bottom", "K, with 100%, 0%, 0%, 0%, 0%, 0%, 0% and 0% on the layers from the bottom"], "rev-vdW-DF2 with spin–orbit coupling": ["Γ, with 0%, 0%, 0%, 2%, 9%, 29%, 44% and 16% on the layers from the bottom", "0.53 of the way from Γ to K, with 32%, 38%, 21%, 7%, 2%, 0%, 0% and 0% on the layers from the bottom"], "HSE06": ["Γ, with 0%, 0%, 1%, 4%, 14%, 32%, 38% and 12% on the layers from the bottom", "K, with 100%, 0%, 0%, 0%, 0%, 0%, 0% and 0% on the layers from the bottom"]}, "r²SCAN+rVV10_structure": {"cell_A": [[2.7482, -1.5867, 0.0], [2.7482, 1.5867, 0.0], [0.0, 0.0, 62.0]], "fractional_positions": {"S": "0.0000 0.0000 0.1217; 0.0000 0.0000 0.1722; 0.3333 0.3333 0.2227; 0.3333 0.3333 0.2732; 0.6667 0.6667 0.3236; 0.6667 0.6667 0.3740; 0.0000 0.0000 0.4244; 0.0000 0.0000 0.4748; 0.3333 0.3333 0.5252; 0.3333 0.3333 0.5756; 0.6667 0.6667 0.6260; 0.6667 0.6667 0.6764; 0.0000 0.0000 0.7268; 0.0000 0.0000 0.7773; 0.3333 0.3333 0.8278; 0.3333 0.3333 0.8783", "W": "0.3333 0.3333 0.1470; 0.6667 0.6667 0.2480; 0.0000 0.0000 0.3488; 0.3333 0.3333 0.4496; 0.6667 0.6667 0.5504; 0.0000 0.0000 0.6512; 0.3333 0.3333 0.7520; 0.6667 0.6667 0.8530"}}, "run_times": ["r²SCAN+rVV10 relaxation in VASP, 3 runs (3 atoms): 62 to 143 s each on 8 vCPUs (AMD EPYC).", "r²SCAN+rVV10 relaxation in VASP (24 atoms): 1,459 s on 32 vCPUs (AMD EPYC).", "r²SCAN+rVV10 single point and bands in VASP (24 atoms): 1,097 s on 32 vCPUs (AMD EPYC).", "rev-vdW-DF2 relaxation in VASP, 2 runs (3 atoms): 47 to 80 s each on 8 vCPUs (AMD EPYC).", "rev-vdW-DF2 relaxation in VASP (24 atoms): 217 s on 32 vCPUs (AMD EPYC).", "rev-vdW-DF2 single point and bands in VASP (24 atoms): 312 s on 32 vCPUs (Intel Xeon).", "rev-vdW-DF2 single point and bands with spin–orbit coupling in VASP (24 atoms): 2,336 s on 32 vCPUs (AMD EPYC).", "optB86b-vdW relaxation in VASP, 2 runs (3 atoms): 81 to 88 s each on 8 vCPUs (AMD EPYC).", "optB86b-vdW relaxation in VASP (24 atoms): 942 s on 32 vCPUs (AMD EPYC).", "optB86b-vdW single point and bands in VASP (24 atoms): 408 s on 32 vCPUs (Intel Xeon).", "LDA relaxation in VASP, 2 runs (3 atoms): 28 to 35 s each on 8 vCPUs (AMD EPYC).", "LDA relaxation in VASP (24 atoms): 698 s on 32 vCPUs (AMD EPYC).", "LDA single point and bands in VASP (24 atoms): 527 s on 32 vCPUs (AMD EPYC).", "r²SCAN+rVV10 single points with spin in VASP (24 atoms): 1,789 s on 32 vCPUs (AMD EPYC).", "r²SCAN+rVV10 single points of the layers, together and alone, in VASP (24 atoms): 636 s on 32 vCPUs (AMD EPYC).", "HSE06-D3(BJ) single point in VASP (24 atoms): 4,254 s on 32 vCPUs (Intel Xeon)."]}